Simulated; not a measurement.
{"formula": "C18H26N2O20Yb2", "space_group": "P-1", "property": "band gap and magnetic moments under pressure", "method": {"name": "r²SCAN+rVV10, from cells of slightly less and more volume with the shape and atoms relaxed, at 0 K", "program": "dft", "known_error": "In our tests of r²SCAN on nine mostly stiff crystals without moments, the gap's dE/d ln V was on average 1.0 eV from the measured one and its dE/dP 7 meV per GPa, though a soft crystal's error per GPa can be many times that, and those tests say nothing of a magnet's slopes."}, "notes": ["Its molecules, chains or layers are only weakly bound to one another, so the modulus, and any slope per GPa, is rough.", "The slopes leave out spin–orbit coupling, which can change them.", "The remaining notes are on the crystal's structure and ground state.", "r²SCAN binds trivalent Yb too weakly, by about 0.6 eV for each Yb atom beyond its usual error, and divalent YbCl₂ by 0.4, in our tests against measurement. It also puts Yb's filled 4f levels too high, which narrows the gap of a compound of divalent Yb or closes it.", "Beside the open 4f shell of trivalent Ce, Eu or Yb, the gap in r²SCAN+rVV10 usually opens at the 4f levels, and was 4 to 8 times too narrow in our tests on five oxides.", "With spin–orbit coupling a gap in r²SCAN+rVV10 is usually too narrow, so it needn't be nearer the real one than the gap without.", "r²SCAN+rVV10 can choose the wrong magnetic order, or give one to a crystal that really has none."], "caution": "Some of these results are doubtful; see the notes after them.", "values": {"gap_slope_with_pressure_meV_per_GPa": 0.0, "gap_slope_with_log_volume_eV": 0.0, "least_direct_gap_slope_with_log_volume_eV": 0.02, "log_moment_slope_with_log_volume": null, "hydrostatic_bulk_modulus_GPa": 12.1}, "structure": {"cell": {"a": 5.27, "b": 8.625, "c": 15.114, "alpha": 107.82, "beta": 90.74, "gamma": 95.22}, "sites": [["N", "2i", 0.1494, 0.1455, 0.3879], ["H", "2i", 0.0855, 0.2256, 0.2747], ["H", "2i", 0.0576, 0.0163, 0.6447], ["H", "2i", 0.0368, 0.9017, 0.8972], ["H", "2i", 0.2911, 0.8781, 0.1567], ["H", "2i", 0.2598, 0.9548, 0.0279], ["H", "2i", 0.2102, 0.5809, 0.568], ["H", "2i", 0.2385, 0.0863, 0.5057], ["H", "2i", 0.1365, 0.742, 0.9033], ["H", "2i", 0.3221, 0.1394, 0.6508], ["H", "2i", 0.4959, 0.7664, 0.1745], ["H", "2i", 0.3438, 0.6479, 0.0322], ["H", "2i", 0.4567, 0.0708, 0.103], ["H", "2i", 0.4356, 0.3833, 0.0569], ["Yb", "2i", 0.0615, 0.6507, 0.2584], ["C", "2i", 0.218, 0.2333, 0.3318], ["C", "2i", 0.2237, 0.4645, 0.9074], ["C", "2i", 0.3095, 0.7253, 0.4332], ["C", "2i", 0.3036, 0.1571, 0.4608], ["C", "2i", 0.3891, 0.6588, 0.5804], ["C", "2i", 0.4486, 0.3313, 0.3444], ["C", "2i", 0.4299, 0.5542, 0.9789], ["C", "2i", 0.4652, 0.7451, 0.5195], ["C", "2i", 0.5142, 0.4323, 0.282], ["O", "2i", 0.0426, 0.5418, 0.892], ["O", "2i", 0.1088, 0.6296, 0.4148], ["O", "2i", 0.1435, 0.1317, 0.6686], ["O", "2i", 0.1924, 0.8579, 0.9104], ["O", "2i", 0.2853, 1.0137, 0.0952], ["O", "2i", 0.231, 0.317, 0.8579], ["O", "2i", 0.3245, 0.8012, 0.1913], ["O", "2i", 0.2563, 0.5166, 0.7185], ["O", "2i", 0.3367, 0.4629, 0.235], ["O", "2i", 0.3848, 0.8007, 0.3761]], "relaxed_in": "r²SCAN+rVV10", "starting_structure": "a measured one from the Crystallography Open Database"}, "ground_state": {"method": "r²SCAN+rVV10", "program": "dft", "energy_above_hull_meV_per_atom": 115, "band_gap_eV": 1.02, "band_gap_with_spin_orbit_eV": 0.8, "magnetic_order": "ferromagnetic", "kind_of_order_is_decided_in_this_method": false}, "notes_on_the_results": {"notes": ["With 2% less and more volume (steps of 0.02 in ln V), and the shape and atoms relaxed, in the same magnetic order, the pressure changes by +0.27 and −0.21 GPa, which is a bulk modulus of 12.1 GPa. Each 1% of volume changes a by 0.09%, b by 0.42% and c by 0.24%, and the angles too.", "The r²SCAN+rVV10 gap changes by 0 meV when squeezed and by 0 meV when stretched, so dE/d ln V is 0.00 eV and dE/dP is 0.0 meV per GPa.", "The gap stays direct, so the least direct gap has nearly the same slope.", "The moments are too weak for a slope, at 0.030 μB per atom. From the squeezed cell to the stretched one, the integral of the spin density's size is 0.030, 0.030 and 0.030 μB per atom.", "A slope of under 1 eV in the volume is within the method's error, so even its sign is unsure.", "The remaining notes are on the crystal's structure and ground state.", "Its volume ends 9% smaller than in the measured structure from which it began. The calculation leaves out thermal and zero-point expansion.", "The magnetic order is undecided, since the lowest states are too close to rank with confidence.", "The ground state's band edges weren't searched for again with spin–orbit coupling, so its gap with that may be too wide."]}, "run_times": {"this_property": ["r²SCAN+rVV10 relaxation in a fixed cell, 10 runs (68 atoms, 64 k-points, spin-polarised): from 10 min (1 step) to 67 min (13 steps) on 16 vCPUs, summing to 4.8 h.", "r²SCAN+rVV10 relaxation in a fixed cell (68 atoms, 64 k-points, spin-polarised, 6 steps): 20 min on 32 vCPUs (Intel Xeon).", "r²SCAN+rVV10 single point with band energies, 3 runs (68 atoms, 64 k-points, spin-polarised): from 93 s (bands at 54 k-points) to 3.4 min (bands at 60 k-points) on 16 vCPUs, summing to 7.1 min.", "Together these used 89 vCPU-hours."]}}